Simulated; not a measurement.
{"formula": "C13H11FeNO", "space_group": "P-1", "property": "band gap", "method": {"name": "HSE06, without phonons or spin–orbit coupling, but for the values that name the coupling", "program": "dft", "known_error": "In our tests on crystals of molecules or rare-gas atoms, HSE06's gap was 2 to 4.6 eV narrower than our G₀W₀'s and 3.8 narrower than one measured band gap, though 0.3 above one edge of absorption."}, "notes": ["If this gap lies between the filled and the empty d levels of Fe, HSE06 may overstate it, since in pyrite it sets such levels over 1 eV farther apart than GW does (Zhang and Jiang, 2021, Front. Chem. 9, 747972).", "HSE06's band edges were sought on its k-mesh, at points where the ground state's bands lie at or near their edges, and where its own levels pointed to a narrower gap. So a place that symmetry doesn't fix is usually taken from those bands, and is only rough.", "Coordinates of k are in the reciprocal axes of the conventional cell."], "values": {"band_gap_eV": 4.2, "gap_type": "indirect, but nearly direct", "valence_top_at": "zone-boundary point k = (0, 0.5, 0)", "conduction_bottom_at": "near k = (0.29, −0.41, 0.12)", "least_direct_gap_eV": 4.21, "least_direct_gap_at": "zone-boundary point k = (0, 0.5, −0.5)", "band_gap_with_spin_orbit_eV": 4.18}, "structure": {"cell": {"a": 5.645, "b": 6.819, "c": 13.834, "alpha": 96.8, "beta": 99.26, "gamma": 105.46}, "sites": [["N", "2i", 0.1572, 0.3093, 0.026], ["H", "2i", -0.027, 0.2348, 0.6676], ["H", "2i", 0.0394, 0.8276, 0.7156], ["H", "2i", 0.1197, 0.6214, 0.5689], ["H", "2i", 0.114, 0.8637, 0.5394], ["H", "2i", 0.143, 0.9282, 0.2069], ["H", "2i", 0.1531, 0.4285, 0.8593], ["H", "2i", 0.1718, 1.0046, 0.9091], ["H", "2i", 0.2164, 0.5069, 0.2936], ["H", "2i", 0.2638, 0.7122, 0.4706], ["H", "2i", 0.3253, 0.8395, 0.0453], ["H", "2i", 0.3577, 0.2779, 0.5733], ["Fe", "2i", 0.4182, 0.1949, 0.7692], ["C", "2i", 0.165, 0.3225, 0.6999], ["C", "2i", 0.2285, 0.8943, 0.758], ["C", "2i", 0.2277, 0.7569, 0.5436], ["C", "2i", 0.2581, 0.4206, 0.8008], ["C", "2i", 0.3027, 0.3946, 0.0977], ["C", "2i", 0.2982, 0.9885, 0.8598], ["C", "2i", 0.3377, 0.9722, 0.2013], ["C", "2i", 0.3705, 0.3424, 0.6501], ["C", "2i", 0.4052, 0.5478, 0.2804], ["C", "2i", 0.4354, 0.9287, 0.1156], ["C", "2i", 0.4547, 0.9163, 0.7195], ["C", "2i", 0.4739, 0.4975, 0.1866], ["C", "2i", 0.4713, 0.8538, 0.6164], ["O", "2i", 0.3249, 0.1229, 0.4084]], "relaxed_in": "r²SCAN+rVV10", "starting_structure": "a measured one from the Crystallography Open Database"}, "ground_state": {"method": "r²SCAN+rVV10", "program": "dft", "energy_above_hull_meV_per_atom": 240, "band_gap_eV": 2.65, "magnetic_order": "none"}, "notes_on_the_results": {"notes": ["The gap with spin–orbit coupling is HSE06's, less the 0.02 eV that the coupling takes from the gap in r²SCAN on this structure."]}, "run_times": {"this_property": ["HSE06 single point with band energies (54 atoms, 24 k-points, bands at 6 k-points): 61 s on 32 vCPUs (Intel Xeon).", "r²SCAN single point, 2 runs (54 atoms): 4 s (24 k-points) and 16 s (96 k-points) on 16 vCPUs (AMD EPYC).", "r²SCAN single point with band energies, 2 runs (54 atoms, 24 k-points): 15 s (bands at 84 k-points) and 17 s (bands at 88 k-points) on 16 vCPUs (AMD EPYC).", "r²SCAN+SOC single point with band energies (54 atoms, 24 k-points, with a search for the band edges over many further k-points): 20 s on 16 vCPUs (AMD EPYC).", "Together these used 52 vCPU-minutes.", "Of these, the runs added for a study of the band edges with spin–orbit coupling (methods run: r²SCAN, r²SCAN+SOC) used 19 vCPU-minutes.", "A calculation may also rest on runs that weren't added for it."]}}